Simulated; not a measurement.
{"material": "amorphous SiO₂/largely crystalline HfO₂ with an oxide layer of 50% V and 50% Zr", "family": "dipole layers between amorphous silica and largely crystalline hafnia", "design": {"dopant": "V", "codopant": "Zr", "share": 50}, "added_cations_1e14_per_cm2": {"V": 3.63, "Zr": 3.63}, "method": "Learned potentials made this structure. NEP89 quenched the two films, and PET-MAD relaxed them, and then, with every mass set to 25 u, melted the middle of the stack at 5000 K, held it at 3200 K for 4.5 ps, cooled it to 1400 K in 9 ps and then to 100 K, and relaxed it. r²SCAN at 500 eV (PAW, Γ point, dipole correction) then relaxed it for up to 12 steps, towards 0.12 eV/Å. Atoms tagged 0 stayed where the potentials put them, and those tagged 2 moved as one body. The undoped stacks' and crystalline oxides' values were calculated beforehand in the DFT code, with the same PAW files. A threshold shift is the vacuum step of a blank, which is the same stack with a layer of HfO₂, less this stack's.", "check_against_measurements": "This method missed its check: for six elements, differences between mean shifts were 0.32 V off, where 0.25 was allowed and predicting no change gives 0.44. That supports a large change's direction, and not its size. The other quantities are unchecked. No measured shift was compared for V. No measured shift was compared for Zr.", "limits": "There is no silicon channel, gate metal or fixed charge, and the layer was put at the interface by hand. The potentials have no explicit long-range electrostatics. PET-MAD's energies favour large dipoles more than r²SCAN's do, so it probably exaggerates differences between layers. The slab's free faces can set its gap. The melt's height is fixed by an assumed volume for each oxide, which the added thickness mostly repeats.", "note": "This is one small glass. Its step scatters from glass to glass by 0.6 to 1.2 V, depending on the layer, so only the mean of many is a prediction. A state's shares are as the DFT code divides it among the atoms, and another division would give other shares.", "zero_of_the_shifts": "The blank only adds HfO₂ to HfO₂, which should shift nothing, yet its vacuum step lies 0.26 ± 0.05 V from that of the stack with no layer, for an unknown cause. So the zero of these shifts is unsure by about that much, and those from the blank were mostly more negative than the measured ones. This layer's mean shift is negative from the blank and positive from the stack with no layer, so the calculation doesn't show which way it moves a threshold.", "threshold_shift_of_all_cells_V": {"mean": -0.211, "standard_error": 0.069, "cells": 127, "mean_from_the_stack_with_no_layer": 0.052}, "r2SCAN": {"vacuum_step_hafnia_less_silica_eV": -1.598, "slab_gap_eV": 2.499, "highest_filled_state_shares": {"O": 0.96, "Si": 0.0, "Hf": 0.04, "Zr": 0.0, "V": 0.0}, "lowest_empty_state_shares": {"O": 0.26, "Si": 0.0, "Hf": 0.02, "Zr": 0.0, "V": 0.72}, "threshold_shift_V": 0.368, "largest_force_left_eV_per_angstrom": 0.112, "dopants": {"V": {"effective_coordination_number": 3.69, "oxygen_bond_angstrom": 1.705, "share_of_its_oxygens_on_Si": 0.14, "share_of_its_oxygens_on_Hf": 0.36}, "Zr": {"effective_coordination_number": 5.57, "oxygen_bond_angstrom": 2.108, "share_of_its_oxygens_on_Si": 0.06, "share_of_its_oxygens_on_Hf": 0.72}}, "Si_O_Si_bridges": 46, "oxygens_on_one_Si": 4, "O_O_bonds": 0}, "structure_from_the_learned_potentials": {"cell_angstrom": [10.5, 10.5, 30.0], "elements": "O Si O O Si Si O O O O O Si O Si O Si O O Si O O O O Si Si O Si O Si O Si O O O Si Si O O Si O O O Si O Si O Si Si Si O O O Si Si O O O Si O O O O O O O Si O O O O O O O O O Hf Hf O O O O O O O O Hf O O O O O O O Hf O O O O O O Hf Hf O O O O Hf O Hf Hf O O O Hf Hf O O O O Hf O O O Hf O Hf O O O Hf Hf Hf O Hf O Hf O Hf Hf Hf Hf O O Hf O O O O O O Zr O O O O O V Zr O V O O V O V O O O Zr Zr", "tags": "10000011001001100010110110111100101010111001000100110000111000100000101021221112222212211222121221111221111112211112122111212222222222111122111111111111111111111111111111", "positions_angstrom": [[8.385, 9.467, 9.894], [5.124, 1.172, 6.495], [5.323, 3.706, 8.833], [8.865, 1.651, 6.198], [7.66, 2.62, 6.717], [10.136, 1.412, 7.168], [7.912, 1.298, 13.082], [4.079, 0.384, 10.555], [8.237, 4.099, 6.464], [4.528, 6.225, 8.839], [10.276, 7.417, 13.354], [8.641, 9.618, 8.325], [7.549, 8.554, 5.473], [3.515, 1.917, 13.165], [3.657, 3.351, 12.439], [0.167, 6.698, 8.859], [8.772, 8.165, 7.623], [3.753, 8.69, 9.3], [3.006, 10.048, 9.679], [9.89, 0.076, 8.046], [10.288, 4.058, 10.329], [4.968, 1.162, 12.904], [0.75, 8.021, 8.063], [9.542, 7.014, 11.924], [1.212, 0.582, 11.511], [2.434, 0.303, 8.358], [7.272, 8.744, 10.829], [8.127, 7.81, 11.822], [2.926, 4.604, 11.751], [3.189, 4.427, 10.176], [5.025, 7.752, 8.883], [9.002, 6.321, 5.654], [6.151, 1.82, 10.566], [10.246, 2.674, 8.196], [9.204, 1.577, 12.191], [6.013, 2.256, 9.03], [10.29, 0.35, 12.26], [3.163, 4.462, 7.435], [10.235, 2.545, 9.81], [3.588, 5.992, 12.309], [6.394, 9.87, 11.582], [3.552, 1.296, 6.114], [1.809, 5.321, 7.133], [2.3, 1.038, 12.595], [9.44, 5.14, 6.683], [1.423, 5.681, 8.686], [2.34, 0.419, 6.749], [10.354, 4.288, 11.93], [8.935, 7.883, 6.014], [7.305, 10.165, 7.6], [1.747, 9.795, 10.683], [9.945, 2.945, 12.748], [4.047, 4.688, 8.827], [1.264, 8.144, 6.514], [5.156, 1.198, 8.133], [0.493, 4.634, 6.413], [6.238, 7.87, 9.945], [5.422, 0.644, 11.418], [8.974, 1.837, 10.583], [9.471, 5.82, 8.16], [0.996, 1.225, 6.343], [10.416, 8.448, 5.61], [9.272, 5.435, 12.217], [2.024, 6.709, 6.267], [6.22, 2.295, 6.005], [6.49, 9.203, 6.552], [7.465, 2.416, 8.321], [5.609, 8.139, 7.407], [10.303, 7.087, 10.431], [2.268, 9.375, 6.226], [1.046, 1.774, 10.397], [5.518, 10.246, 5.817], [4.489, 5.134, 24.477], [0.303, 6.724, 19.043], [6.973, 10.383, 22.709], [8.448, 3.383, 24.096], [9.356, 7.19, 20.474], [5.616, 8.778, 20.947], [6.953, 5.297, 16.812], [1.723, 3.38, 22.71], [4.491, 8.632, 24.474], [6.97, 3.384, 22.714], [9.696, 3.392, 22.509], [4.491, 1.633, 24.474], [1.953, 8.919, 16.956], [5.858, 5.134, 23.004], [4.449, 10.385, 22.517], [5.854, 6.731, 18.878], [2.85, 7.028, 15.084], [1.724, 6.88, 22.713], [2.049, 1.628, 24.524], [9.743, 1.635, 24.462], [8.39, 1.282, 20.371], [0.61, 5.13, 22.996], [8.333, 8.941, 20.547], [7.303, 8.634, 24.525], [2.048, 5.128, 24.526], [0.376, 1.819, 20.767], [7.27, 10.263, 15.767], [5.617, 1.439, 20.936], [3.746, 10.394, 20.5], [0.613, 8.629, 22.993], [4.445, 6.885, 22.518], [8.499, 3.645, 18.412], [9.984, 9.172, 18.558], [3.108, 1.06, 17.619], [5.656, 10.325, 17.081], [2.928, 3.598, 18.625], [9.084, 10.256, 17.017], [0.614, 1.629, 22.993], [7.304, 1.632, 24.524], [5.708, 5.084, 20.886], [1.681, 10.375, 19.62], [9.986, 10.478, 20.234], [4.328, 3.427, 20.316], [2.049, 8.631, 24.524], [3.069, 1.789, 20.417], [6.972, 6.883, 22.714], [1.726, 10.381, 22.708], [1.683, 5.181, 19.282], [3.145, 8.383, 20.103], [0.414, 8.572, 20.898], [9.742, 5.135, 24.47], [1.638, 1.816, 18.77], [9.744, 8.632, 24.465], [8.449, 6.881, 24.097], [4.444, 3.388, 22.519], [9.696, 6.884, 22.508], [7.302, 5.133, 24.527], [3.194, 3.379, 24.103], [8.45, 10.382, 24.094], [5.861, 1.632, 23.002], [9.699, 10.384, 22.508], [3.196, 10.379, 24.1], [8.396, 5.412, 20.274], [3.449, 2.67, 16.542], [2.738, 6.748, 18.028], [4.642, 6.946, 20.375], [3.195, 6.879, 24.103], [5.862, 8.634, 23.002], [6.861, 10.417, 20.216], [3.253, 5.337, 20.462], [0.458, 4.95, 20.906], [1.422, 8.437, 18.929], [5.484, 6.306, 14.449], [9.999, 5.394, 15.936], [9.676, 8.552, 15.959], [8.875, 1.885, 15.978], [8.067, 6.848, 14.745], [5.623, 3.409, 18.86], [9.47, 3.396, 20.28], [5.081, 10.351, 19.017], [1.387, 4.697, 12.246], [1.348, 2.882, 16.647], [0.397, 3.65, 18.798], [5.431, 1.58, 16.217], [9.593, 7.032, 15.049], [6.836, 4.953, 18.908], [6.635, 3.627, 14.691], [3.114, 7.767, 16.636], [10.241, 1.09, 18.177], [7.44, 10.261, 18.221], [4.054, 6.952, 13.707], [3.249, 2.143, 14.701], [5.949, 4.941, 15.527], [4.593, 8.623, 16.619], [4.486, 4.452, 16.197], [4.354, 8.425, 13.237], [9.933, 3.518, 16.843], [7.184, 1.634, 14.904]]}, "structure_after_r2SCAN": {"cell_angstrom": [10.5, 10.5, 30.0], "elements": "O Si O O Si Si O O O O O Si O Si O Si O O Si O O O O Si Si O Si O Si O Si O O O Si Si O O Si O O O Si O Si O Si Si Si O O O Si Si O O O Si O O O O O O O Si O O O O O O O O O Hf Hf O O O O O O O O Hf O O O O O O O Hf O O O O O O Hf Hf O O O O Hf O Hf Hf O O O Hf Hf O O O O Hf O O O Hf O Hf O O O Hf Hf Hf O Hf O Hf O Hf Hf Hf Hf O O Hf O O O O O O Zr O O O O O V Zr O V O O V O V O O O Zr Zr", "tags": "10000011001001100010110110111100101010111001000100110000111000100000101021221112222212211222121221111221111112211112122111212222222222111122111111111111111111111111111111", "positions_angstrom": [[8.391, 9.471, 9.893], [5.124, 1.172, 6.495], [5.323, 3.706, 8.833], [8.865, 1.651, 6.198], [7.66, 2.62, 6.717], [10.136, 1.412, 7.168], [7.869, 1.412, 12.94], [4.089, 0.405, 10.533], [8.237, 4.099, 6.464], [4.528, 6.225, 8.839], [10.369, 7.659, 13.22], [8.641, 9.618, 8.325], [7.549, 8.554, 5.473], [3.54, 1.939, 13.16], [3.694, 3.386, 12.457], [0.167, 6.698, 8.859], [8.772, 8.165, 7.623], [3.753, 8.69, 9.3], [3.015, 10.053, 9.677], [9.89, 0.076, 8.046], [10.267, 4.115, 10.328], [4.971, 1.18, 12.873], [0.75, 8.021, 8.063], [9.573, 7.095, 11.894], [1.23, 0.631, 11.506], [2.434, 0.303, 8.358], [7.27, 8.75, 10.818], [8.116, 7.799, 11.796], [2.948, 4.61, 11.738], [3.181, 4.403, 10.164], [5.025, 7.752, 8.883], [9.002, 6.321, 5.654], [6.165, 1.829, 10.563], [10.246, 2.674, 8.196], [9.211, 1.629, 12.119], [6.013, 2.256, 9.03], [10.297, 0.413, 12.245], [3.163, 4.462, 7.435], [10.27, 2.6, 9.799], [3.581, 6.024, 12.247], [6.414, 9.888, 11.569], [3.552, 1.296, 6.114], [1.809, 5.321, 7.133], [2.297, 1.086, 12.609], [9.44, 5.14, 6.683], [1.423, 5.681, 8.686], [2.34, 0.419, 6.749], [10.371, 4.343, 11.926], [8.935, 7.883, 6.014], [7.305, 10.165, 7.6], [1.753, 9.836, 10.688], [9.919, 2.998, 12.715], [4.047, 4.688, 8.827], [1.264, 8.144, 6.514], [5.156, 1.198, 8.133], [0.493, 4.634, 6.413], [6.232, 7.876, 9.944], [5.43, 0.647, 11.403], [9.005, 1.866, 10.52], [9.471, 5.82, 8.16], [0.996, 1.225, 6.343], [10.416, 8.448, 5.61], [9.361, 5.529, 12.292], [2.024, 6.709, 6.267], [6.22, 2.295, 6.005], [6.49, 9.203, 6.552], [7.465, 2.416, 8.321], [5.609, 8.139, 7.407], [10.313, 7.115, 10.409], [2.268, 9.375, 6.226], [1.079, 1.842, 10.408], [5.518, 10.246, 5.817], [4.698, 5.816, 24.201], [0.548, 7.416, 18.758], [7.183, 11.065, 22.434], [8.658, 4.065, 23.82], [9.6, 7.842, 20.195], [5.864, 9.426, 20.684], [6.944, 5.856, 16.536], [1.933, 4.062, 22.435], [4.7, 9.314, 24.198], [7.18, 4.066, 22.438], [9.905, 4.074, 22.233], [4.701, 2.315, 24.198], [2.17, 9.549, 16.66], [6.068, 5.816, 22.728], [4.658, 11.067, 22.241], [6.096, 7.426, 18.608], [3.009, 7.504, 14.852], [1.933, 7.562, 22.437], [2.258, 2.31, 24.248], [9.953, 2.317, 24.187], [8.603, 1.961, 20.126], [0.819, 5.812, 22.72], [8.58, 9.6, 20.289], [7.512, 9.316, 24.249], [2.257, 5.81, 24.25], [0.577, 2.499, 20.513], [7.524, 10.73, 15.552], [5.808, 2.083, 20.647], [3.981, 11.13, 20.197], [0.822, 9.311, 22.717], [4.654, 7.567, 22.242], [8.649, 4.226, 18.167], [10.238, 9.836, 18.304], [3.385, 1.687, 17.6], [5.945, 10.796, 16.846], [3.102, 4.259, 18.394], [9.322, 10.816, 16.753], [0.823, 2.311, 22.717], [7.513, 2.314, 24.248], [5.923, 5.755, 20.598], [1.87, 11.047, 19.405], [10.198, 11.137, 19.982], [4.499, 4.132, 20.046], [2.258, 9.313, 24.248], [3.257, 2.498, 20.24], [7.182, 7.565, 22.438], [1.935, 11.062, 22.432], [1.874, 5.85, 19.016], [3.402, 9.089, 19.796], [0.643, 9.227, 20.628], [9.951, 5.817, 24.194], [1.818, 2.49, 18.59], [9.953, 9.314, 24.189], [8.659, 7.563, 23.821], [4.653, 4.07, 22.243], [9.906, 7.566, 22.232], [7.511, 5.815, 24.251], [3.403, 4.061, 23.827], [8.659, 11.063, 23.818], [6.07, 2.314, 22.726], [9.909, 11.066, 22.232], [3.405, 11.061, 23.824], [8.616, 6.074, 19.966], [3.633, 3.138, 16.327], [2.974, 7.389, 17.756], [4.867, 7.646, 20.097], [3.405, 7.561, 23.827], [6.071, 9.315, 22.726], [7.097, 11.065, 19.96], [3.457, 6.042, 20.18], [0.655, 5.664, 20.635], [1.671, 9.124, 18.659], [5.65, 6.786, 14.034], [10.166, 5.857, 15.81], [9.851, 8.997, 15.778], [9.107, 2.336, 15.742], [8.18, 7.247, 14.685], [5.767, 4.1, 18.566], [9.642, 4.046, 20.032], [5.363, 10.952, 18.752], [1.414, 4.681, 12.242], [1.575, 3.403, 16.463], [0.568, 4.312, 18.562], [5.69, 2.059, 16.004], [9.722, 7.451, 14.938], [7.013, 5.615, 18.64], [6.986, 4.145, 14.414], [3.306, 8.359, 16.338], [10.424, 1.768, 17.943], [7.721, 10.865, 17.99], [4.087, 7.233, 13.408], [3.326, 2.135, 14.709], [6.145, 5.442, 15.141], [4.809, 9.157, 16.328], [4.652, 4.83, 15.641], [4.213, 8.617, 12.662], [10.11, 3.978, 16.67], [7.375, 2.129, 14.723]]}, "run_times": ["melt and quench of 2 cells with the learned potential PET-MAD, 64 runs (170 atoms): 2,926 to 6,431 s each on 4 vCPUs (AMD EPYC, Intel Xeon).", "r²SCAN relaxation, 128 runs (170 atoms): 110 to 1,240 s each on 16 vCPUs (AMD EPYC, Intel Xeon).", "HSE06 single point, 3 runs (170 atoms): 637 to 2,384 s each on 16 vCPUs (AMD EPYC, Intel Xeon)."]}